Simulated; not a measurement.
{"material": "amorphous Zr₄₇Y₂₈La₁₈Hf₇ oxide", "family": "amorphous high-κ oxides", "design": {"base": "Zr", "second": "Y", "second_percent": 28, "third": "La", "third_percent": 18, "fourth": "Hf", "fourth_percent": 7, "nitrogen": 0}, "nominal_atomic_percent": {"Hf": 2.53, "La": 6.5, "O": 63.9, "Y": 10.11, "Zr": 16.97}, "method": "The learned potential PET-MAD-S 1.6 cooled 6 melts of about 100 atoms (starting temperature 3900 to 4300 K) at 86 to 810 K/ps, with its pressure corrected to DFT's, to 45% of their starting temperature, and then to 300 K in a few ps. r²SCAN+rVV10 then relaxed each glass's atoms and volume at 0 K. Springs kept the hot anions from pairing. So fast a quench leaves more disorder than a real glass has, and the composition may really crystallise or unmix. VASP then calculated the cells in r²SCAN+rVV10 at one k-point, without spin. A cell counts as relaxed if no force is over 0.15 eV/Å. A learned potential proposes how the ions follow a strain or a field, and directions in which it slides are pinned. That can leave one cell's modulus a fifth too high. The moduli are Voigt's averages, an upper bound. Neighbours are counted within 1.32 times the cation's usual distance to its three nearest anions, and their means are over the cations. The mean bond length averages each kind of bond's median. The formation energy is from the elements' crystals and molecules, whose runs had their own cutoff and k-meshes, with no correction. The electrons' responses are plain r²SCAN's. The spectrum is of independent electrons on a finer mesh, with the empty bands raised by HSE06's shift. Tauc's line is fitted where α is 30,000 to 200,000 per cm, and no gap is given where it ends well below the cells' lowest transitions. The index is at 633 nm, from ε∞ in a finite field, with that spectrum's dispersion.", "check_against_measurements": {"summary": "Against measurements on dense films and bulk glasses of oxides and oxynitrides, this method's mean error, and its root-mean-square error in a change, were: density 1% low and 5% (45 cases); Young's modulus 18% low and 21% (29 cases); index 1% high and 3% (34 cases); dielectric constant κ 3% low and 37% (76 cases); Tauc gap 13% low and 23% (31 cases, and 1 with no value). Over amorphous materials of all sorts, they were 1% high and 2% for 50 bond lengths, and 1% high and 13% for 53 coordination numbers. No formation energy or thermal conductivity was compared.", "properties": {"density": {"bar": "met", "least_change_taken_as_resolved": "12%"}, "Young's modulus": {"bar": "missed, with an error in a change of 21% (23% among films), against a bar of 11% and 64% for predicting no change", "least_change_taken_as_resolved": "26%"}, "refractive index": {"bar": "missed, with an error in a change of 4.1% among films, against a bar of 3.5% and 19% for predicting no change", "least_change_taken_as_resolved": "7%"}, "dielectric constant κ": {"bar": "missed, with an error in a change of 37% (45% among films), against a bar of 15% and 90% for predicting no change", "least_change_taken_as_resolved": "57%"}, "Tauc gap": {"bar": "missed, with an error in a change of 23%, against a bar of 9% and 39% for predicting no change", "least_change_taken_as_resolved": "26%"}, "mean bond length": {"bar": "missed, with an error in a change of 2.7% among films, against a bar of 2% and 22% for predicting no change", "least_change_taken_as_resolved": "4%"}, "mean coordination number": {"bar": "missed, with an error in a change of 13% (15% among films), against a bar of 10% and 69% for predicting no change", "least_change_taken_as_resolved": "17%"}}}, "known_limit": "In the comparison with measurements, five of nine films with much La or Zr had a calculated κ of 1.6 to 1.8 times the measured one, though two of LaLuO₃ had a third too little. So a rise in κ that comes from adding either may not be real.", "density_g_per_cm3": {"mean": 5.798, "standard_error": 0.044, "cells": 6}, "youngs_modulus_gpa": {"mean": 119.674, "standard_error": 2.853, "cells": 6}, "refractive_index": {"mean": 2.088, "standard_error": 0.008, "cells": 4}, "static_dielectric_constant": {"mean": 21.519, "standard_error": 0.54, "cells": 4}, "tauc_gap_ev": {"mean": 5.266, "standard_error": 0.032, "cells": 4}, "mean_coordination": {"mean": 6.387, "standard_error": 0.046, "cells": 6}, "mean_bond_length_angstrom": {"mean": 2.241, "standard_error": 0.004, "cells": 6}, "formation_energy_ev_per_atom": {"mean": -3.753, "standard_error": 0.003, "cells": 6}, "reuss_lower_bound_on_youngs_modulus_gpa": 108.228, "neighbours": {"Hf": {"O": {"number": 6.0, "median_distance_angstrom": 2.1}}, "La": {"O": {"number": 6.974, "median_distance_angstrom": 2.497}}, "O": {"Hf": {"number": 0.234, "median_distance_angstrom": 2.1}, "La": {"number": 0.708, "median_distance_angstrom": 2.497}, "Y": {"number": 1.034, "median_distance_angstrom": 2.298}, "Zr": {"number": 1.633, "median_distance_angstrom": 2.114}}, "Y": {"O": {"number": 6.508, "median_distance_angstrom": 2.298}}, "Zr": {"O": {"number": 6.147, "median_distance_angstrom": 2.114}}}, "spectrum": {"note": "Near and below the gap it includes the defect states that so fast a quench leaves.", "photon_energy_ev": [4.3, 4.8, 5.3, 5.8, 6.3, 6.8, 7.3, 7.8, 8.3], "epsilon_2": [0.0, 0.0, 0.033, 0.47, 1.624, 3.315, 4.704, 5.182, 5.3]}, "notes_on_the_results": {"remarks": ["3 of the 6 melts showed Bragg peaks at first, and ended amorphous only when cooled again, faster.", "HSE06's highest filled and lowest empty levels at Γ, which may be a defect's, lie 5.21, 4.93, 5.15, 5.08 eV apart in the cells. It puts the six levels on each side of the gap 1.11 eV further apart, on average, than r²SCAN does.", "Tauc's line is fitted to the cells' mean r²SCAN spectrum of independent electrons, raised by that much, where α is 30,000 to 200,000 cm⁻¹. α first reaches 10,000 cm⁻¹ at 5.50 eV and 100,000 cm⁻¹ at 6.05 eV.", "The cells' own indices are 2.071, 2.106, 2.097, 2.077, and those cells' mean density is 5.788 g/cm³."]}, "run_times": ["melt and quench on the learned potential PET-MAD-S 1.6 (with VASP's single points, to correct its pressure), 6 runs (97 to 102 atoms): 6,697 to 12,566 s each on 4 vCPUs (AMD EPYC).", "r²SCAN+rVV10 relaxation in VASP, 6 runs (97 to 102 atoms): 419 to 1,106 s each on 16 vCPUs (AMD EPYC, Intel Xeon).", "r²SCAN response to a field in VASP, 4 runs (97 to 102 atoms): 1,887 to 3,678 s each on 16 vCPUs (AMD EPYC, Intel Xeon).", "r²SCAN+rVV10 force constants in VASP, 4 runs (97 to 102 atoms): 744 to 1,149 s each on 16 vCPUs (AMD EPYC).", "r²SCAN+rVV10 elastic constants in VASP, 6 runs (97 to 102 atoms): 1,375 to 1,992 s each on 16 vCPUs (AMD EPYC, Intel Xeon).", "HSE06 levels in VASP, 4 runs (97 to 102 atoms): 373 to 691 s each on 16 vCPUs (AMD EPYC, Intel Xeon).", "r²SCAN optical spectrum in VASP, 4 runs (97 to 102 atoms): 933 to 1,239 s each on 16 vCPUs (AMD EPYC)."]}